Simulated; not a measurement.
{"formula": "CeRhSn", "space_group": "P-62m", "property": "Bader charges", "method": {"name": "r²SCAN, with Bader's analysis of the density", "program": "our DFT code", "known_error": "In our tests on over 100 crystals, our DFT code's and VASP's mean charges of an element differed by 0.01 e in the median, and by about 0.3 e at most, in perchlorates, where our DFT code's match a calculation with all the electrons."}, "notes": ["Sites are numbered by element in the order of the structure's list, and are given only where an element's atoms differ by 0.05 e or more.", "A Bader charge is not an oxidation state: in a salt it's usually smaller, and in an alloy it also counts how the atoms share the space.", "Our own script averages the atoms' charges, and gives any maximum of the density on a bond between two like atoms of a non-metal or metalloid to those atoms.", "Electrons between the atoms, as in an electride, count as an atom's unless the density has a maximum there.", "The values leave out spin–orbit coupling.", "The remaining notes are on the crystal's structure and ground state.", "r²SCAN leaves the 4f electron of trivalent Ce at the Fermi level, which can make an insulator a metal. A partly filled 4f shell has several states in r²SCAN, and a calculation can end in one that is up to 0.1 eV per atom above the lowest.", "r²SCAN can give a metal moments that are too large, or that the real one lacks, and can choose the wrong order."], "caution": "The crystal's structure or ground state is in some doubt; see the notes after the results.", "values": {"mean_charges_e": {"Ce": 1.4, "Rh": -1.22, "Sn": -0.18}, "charges_of_unlike_sites_e": {"Rh1": -1.1, "Rh2": -1.29}, "mean_basin_volumes_Å3": {"Ce": 20.4, "Rh": 22.6, "Sn": 22.9}}, "structure": {"cell": {"a": 7.464, "c": 4.092}, "sites": [["Ce", "3f", 0.4153, 0, 0], ["Rh", "1a", 0, 0, 0], ["Rh", "2d", "1/3", "2/3", 0.5], ["Sn", "3g", 0.7501, 0, 0.5]], "relaxed_in": "r²SCAN", "starting_structure": "a calculated one from the Materials Project"}, "ground_state": {"method": "r²SCAN", "program": "our DFT code", "energy_above_hull_meV_per_atom": 0, "magnetic_order": "antiferromagnetic", "kind_of_order_is_decided_in_this_method": false}, "notes_on_the_results": {"notes": ["The remaining notes are on the crystal's structure and ground state.", "Learned potentials relaxed some other structures of this formula and put them higher, and DFT didn't calculate them, so one may still be lower.", "The magnetic order is undecided, since the lowest states are too close to rank with confidence.", "In its magnetic order, a distortion strains the crystal by up to 0.2% and shifts atoms by up to 0.06 Å, which is averaged out in the structure that is given."]}, "run_times": {"this_property": ["Our DFT code, r²SCAN single point with Bader charges (18 atoms, 288 k-points, spin-polarised): 6.8 min on 16 vCPUs (AMD EPYC)."]}}